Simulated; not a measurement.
{"formula": "Zn(HSO4)2", "space_group": "P2_1/c", "property": "lattice thermal conductivity", "of": {"temperature_K": 300}, "method": {"name": "the phonons' Boltzmann equation with three-phonon, four-phonon and isotope scattering, and wave-like tunnelling between branches, on forces from r²SCAN", "program": "The DFT code, phono3py 4.13 and FourPhonon 1.3, with our own scripts for the force constants", "known_error": "In our tests near 300 K, some in PBEsol, crystals that were too anharmonic for this method or had imaginary modes came out at 0.3 to 4 times the measured value."}, "notes": ["The crystal is taken as perfectly ordered, and any mixing of its elements on one kind of site, as in a solid solution, would usually lower the conductivity, and greatly if their masses differ widely.", "An element's sites are numbered in the order in which the structure lists them.", "Wavevectors q are in the reciprocal axes of the conventional cell.", "The remaining notes are on the crystal's structure and ground state.", "The gap in r²SCAN is typically 20 to 30% too narrow, by our tests."], "caution": "Some of these results are doubtful; see the notes after them.", "structure": {"cell": {"a": 4.888, "b": 8.324, "c": 8.061, "beta": 117.83}, "sites": [["Zn", "2a", 0, 0, 0], ["H", "4e", 0.4257, 0.018, 0.6481], ["S", "4e", 0.3296, 0.6785, 0.2778], ["O", "4e", 0.0664, 0.6278, 0.3027], ["O", "4e", 0.3029, 0.6522, 0.7208], ["O", "4e", 0.3175, 0.5869, 0.1063], ["O", "4e", 0.3737, 0.1469, 0.0585]], "relaxed_in": "r²SCAN", "starting_structure": "a calculated one from the Materials Project"}, "values": {"conductivity_W_per_m_K": null}, "ground_state": {"method": "r²SCAN", "program": "dft", "energy_above_hull_meV_per_atom": 0, "magnetic_order": "none"}, "notes_on_the_results": {"notes": ["The conductivity isn't settled, since the calculation gives its phonons a mean width of 14.5% of their frequencies, which is too wide for the method, whose limit is 8%. That width may be the method's error, since the crystal has stiff bonds, with phonons up to 3276 cm⁻¹, and where such bonds swing, as in a molecular ion, this method can overstate four-phonon scattering. Without four-phonon scattering, whose calculated rates are unsure once they are so high, the mean width would be 3.2%. The fitted force constants give no imaginary phonon.", "The solution itself came to 1.28 W/(m K), as a mean over directions. That and the figures below may be far off, and count as no values. In our tests, crystals that were too anharmonic mostly came out at 0.4 to 0.9 times their measured conductivities, but CuI at 4 times. The force constants were fitted to the forces in 70 randomly displaced supercells, with Born charges found by perturbation theory with r²SCAN.", "By direction, the solution came to 1.29 W/(m K) along a, 1.57 along b and 0.99 along c, and its principal values are 0.96, 1.30 and 1.57. The lowest lies 9° from the normal to a and b.", "The heat capacity is 2.16 MJ/(m³ K). In displacements as large as classical thermal motion's, the cubic forces are 14% of the harmonic ones. The strongest bonds set that figure, which says little of a loosely held atom. Over all the modes, most of which carry little heat, the phonons' widths are on average 14.5% of their frequencies, and would be 3.2% without four-phonon scattering. Four-phonon collisions make 45% of the scattering of those that carry the heat.", "Half of the heat is carried by phonons below 48 cm⁻¹, and nine tenths below 199, in a spectrum that reaches 3276 and whose widest gap runs from 1356 to 3194. Half is carried by free paths of over 5.9 nm, in modes that hold 0.92% of the heat capacity. Half is carried by phonons that are faster than 2.4 km/s, and half by those that live longer than 2.3 ps. These medians follow whichever modes still carry the heat, so more scattering can raise them.", "By frequency, in steps of 50 cm⁻¹ from zero, the shares of the heat are 52, 24, 7, 8, 5 and 3%, with 2% above 300. By branch, counted from the lowest at each wavevector, the first 6 carry 23, 27, 19, 2, 2 and 1%, and the other 72 together 26%.", "These are the 8 modes with the largest shares of the heat on this mesh of 225 wavevectors, each with its number of equivalent wavevectors, its frequency, speed and lifetime, and their joint share: branch 3 at q = (0, 0, 1/5), ×2, 35 cm⁻¹, 3.6 km/s, 9.8 ps, 4.8%; branch 2 at q = (1/9, 0, 0), ×2, 26 cm⁻¹, 3.1 km/s, 8.1 ps, 2.8%; branch 3 at q = (1/9, 0, −1/5), ×2, 40 cm⁻¹, 4.2 km/s, 4.2 ps, 2.7%; branch 1 at q = (1/9, 0, 0), ×2, 22 cm⁻¹, 2.5 km/s, 13 ps, 2.7%; branch 1 at q = (0, 0, 1/5), ×2, 22 cm⁻¹, 2.5 km/s, 11 ps, 2.5%; branch 2 at q = (1/9, 0, −1/5), ×2, 28 cm⁻¹, 3.0 km/s, 7.3 ps, 2.5%; branch 2 at q = (0, 1/5, 0), ×2, 24 cm⁻¹, 2.8 km/s, 8.5 ps, 2.4%; branch 2 at q = (1/9, 1/5, 0), ×4, 34 cm⁻¹, 2.8 km/s, 4.6 ps, 2.3%. The modes nearest Γ also stand for the longer waves that the mesh misses, so their shares, and those of the lowest frequencies, depend on the mesh. The four-phonon rates are sampled at random, so the lifetime and share of a mode that is scattered mostly that way can be far off.", "It would be 66% higher without four-phonon scattering, the same with one isotope of each element, and the same by relaxation times. Tunnelling between modes gives 50% of it, or 0.64 W/(m K), which is left out of the shares of the heat above. Our own correction for the longest sound waves, which phono3py's mesh samples poorly, gives 9% of the conductivity. In grains of 100 nm, whose walls scatter every phonon, it is 1.21 W/(m K), or 95% as much. That includes 0.64 W/(m K) of tunnelling, which was calculated again with the walls' scattering added to the modes' widths. Of the heat in those grains, tunnelling aside, half is carried below 52 cm⁻¹ and nine tenths below 206, and the lowest three branches carry 66%. With tunnelling, the conductivity within such a grain is 1.21 W/(m K) along a, 1.53 along b and 0.93 along c. Tunnelling isn't calculated again for the mean values without four-phonon scattering and with one isotope of each element, but is held at 0.64 W/(m K).", "By the fitted force constants, the lowest optical mode at Γ is 57 cm⁻¹, with 69% of its kinetic energy on O (27% on O1 and 19% on O3) and 30% on S; and the lowest mode of the waves that double the cell, at q = (0, 1/2, 0), is 48 cm⁻¹, with 57% of its kinetic energy on O (19% on O3 and 19% on O1), 23% on S and 19% on Zn. A mode can be low because its atoms are heavy, so these shares needn't show which atom is held most loosely.", "At 300 K its phonons are strongly damped. Heat then also shifts their frequencies, which is left out, and can change the value by a third or more. The widths and the four-phonon share may be too high, and the conductivity too low, since the crystal has stiff bonds, with phonons up to 3276 cm⁻¹, and where such bonds swing, as in a molecular ion, this method can overstate four-phonon scattering. Hydrogen's zero-point motion is large, and its effect on the force constants is left out. In our test, r²SCAN gave LiH 1.5 times its measured conductivity, and NaH 3 times a pressed pellet's.", "A separate calculation of its harmonic spectrum, by frozen waves, found no imaginary mode at its own wavevectors."]}, "run_times": {"this_property": ["Drawing of randomly displaced supercells: 5 s on 4 vCPUs (AMD EPYC).", "r²SCAN single point, 74 runs: from 5 s (78 atoms, 6 k-points) to 20 s (130 atoms, 2×2×2 k-mesh) on 16 vCPUs (AMD EPYC), summing to 14 min.", "r²SCAN DFPT permittivity and Born charges with their ground state (26 atoms, 36 k-points, further k-points of its own for the field's response): 11 s on 16 vCPUs (AMD EPYC).", "phono3py and FourPhonon, phonon Boltzmann transport with three-phonon scattering and randomly sampled four-phonon processes, after a fit of force constants to given forces (26 atoms, 225 three-phonon q-points): 17 min on 16 vCPUs (Intel Xeon).", "Together these used 8.4 vCPU-hours."]}}